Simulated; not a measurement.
{"title": "HF breaking the last Si–Ge back bond of (*Ge)SiBr₃, with H₂O as the proton's relay, on Ge(111), with one H on each top Ge atom", "sort": "cleavage of the last back bond", "process": "chemical etching, by neutral molecules or atoms in a vacuum, with no ions, light or solvent", "equation": "(*Ge)SiBr₃ + HF(g) + H₂O(g) → *GeH + H₂O(g) + SiBr₃F(g)", "notation": "A star marks an atom that is bound to the rest of the solid, a dot a dangling bond, and (g) one molecule or atom in the gas.", "surface": "Ge(111), with one H on each top Ge atom. In place of one H, a further Si atom with Br, Br and Br was bound to the surface.", "molecules": ["HF, hydrogen fluoride", "H₂O, water"], "series": [{"series": "A molecule breaks one of a surface atom's bonds (the etchant: HF; the surface: Ge(111), with one H on each top Ge atom; the site: 1; the bond: to *Ge (a back bond); the atom's end groups: Br₃; the atom's bonds to the solid: 1; the added atom: Si)", "what_changes": "the proton's relay", "here": "H₂O"}, {"series": "A molecule breaks one of a surface atom's bonds (the etchant: HF; the proton's relay: H₂O; the surface: Ge(111), with one H on each top Ge atom; the site: 1; the bond: to *Ge (a back bond); the atom's bonds to the solid: 1; the added atom: Si)", "what_changes": "the atom's end groups", "here": "Br₃"}], "method": {"slab": "The slab was cut from the bulk crystal, with 3 bilayers and an H-capped back. The lowest bilayer and its H are held. For this record DFT relaxed all but the 27 held atoms of the slab's 75 (Ge₅₄SiH₁₇Br₃), in a periodic cell of 12.00 by 12.00 Å at 120° (1.25 nm²) that is 30 Å high. The cell's sides and the held atoms' places were set beforehand, with our DFT code, another plane-wave PAW code.", "dft": "Plane-wave PAW DFT in VASP 6.6.1, with a cutoff of 500 eV, a 2×2 mesh of k-points shifted from Γ by 0.5 and 0.5 of a step, Gaussian smearing of 0.01 eV and a dipole correction. Each gas is one molecule in a box, at the same cutoff. The PAW datasets are VASP's Br_GW, F_GW_new, Ge_GW, Ge_d, H_GW, O_GW_new and Si, whose projectors are applied in real space on slabs. Of an element's two, the one with the d shell as valence is for its atoms in the bonds that the search named, those that leave, those bound to N, O or F before the step, and a gas's. Structures were converged on r²SCAN+rVV10's own forces, to 0.045 eV/Å unless a doubt says otherwise, by our optimiser, in which a learned potential only chooses the next point. Each energy is then a single point from a fresh start, with its total moment held at a whole number. Where a closed shell on a slab had orbitals that polarise easily, or a narrow gap, a start with opposed moments was tried too, and a triplet if that won, if the gap was narrow or, in r²SCAN+rVV10, if one atom had filled and empty levels close together. A molecule with a small gap was tried at other total moments. Other methods began from r²SCAN+rVV10's moments, and on a slab kept an open shell's total. The lowest state is given, and that search can miss a lower one. The values in HSE06-D3(BJ), rev-vdW-DF2 and RPBE are such single points on r²SCAN+rVV10's structures, and not those methods' own minima or saddles. RPBE has no dispersion term, so can put a state that dispersion binds, as it does a large adsorbed molecule, far too high. Short launches in RPBE start each run, seed its spins, and print the charges of r²SCAN+rVV10's orbitals, which they then hold still. Their energies and forces, of which VASP can warn, aren't used. HSE06's exact exchange is on VASP's coarser grid (PRECFOCK = Fast), which by an estimate puts about 1% of such cases off by 0.02 to 0.05 eV, or over 10% of a small value.", "search": "Paths were searched with the potential PET-MAD (PET-MAD-S 1.6, learned from r²SCAN without spin), with D3(BJ) added. From 1 choice of reacting atoms it relaxed 179 poses with the bonds half made, tried to climb from 26 of them to saddles, and drove the bonds from 16 other starts, and found 21 paths, repeats included. One of the lowest paths was then tried in DFT. Each saddle has a negative curvature in DFT, and was followed down on both sides. A lower path, or another reaction altogether, may exist. Any barrier between the gas and the path's start wasn't searched for in DFT. Beside those counts, a second search from 37 new starts, with another learned potential, offered DFT no further path. The lowest product was also sought by a second search, from new starts.", "clusters": "A value “on a cluster” is the slab's in HSE06-D3(BJ), plus the named method's less HSE06-D3(BJ)'s on H12Br3FGe4OSi, which is cut from each structure around the reacting atoms, with H on its 9 cut bonds. A gas is its own cluster. Those runs are PySCF's, all-electron and scalar-relativistic (X2C), with density fitting and no counterpoise correction. The functionals are in x2c-TZVPPall with added diffuse functions, and the VV10 and rVV10 terms are evaluated on densities that were converged without them. Whatever the cluster leaves out, such as most of a molecule's binding by dispersion, stays the hybrid's. As a test of the cut, the change from r²SCAN+rVV10 to HSE06-D3(BJ) in the reaction energy differs by 0.21 eV between cluster and slab, or 28% of that value. In six steps of deposition, ωB97M-V's values on a cluster lay a mean 0.07 eV (6%) from its values on the whole slab in our DFT code, mostly binding more, and 0.19 eV (25%) for one adsorption.", "zero_point_terms": "They are harmonic, from the vibrations of 13 atoms at and around the reacting bonds, with all the others held. DFT's are from central differences of 0.03 Å, which soften the turning of an X–H, so that a free H₂'s or HF's reads up to about 200i cm⁻¹. "}, "known_errors": ["Where 17 saddles from the same search were set against experiments, mostly for small molecules on silicon and metals, r²SCAN+rVV10's energy from the gas was off by 0.38 eV on average (70% of their mean size), and too low in 16. Against seven measured activation energies of eliminations from silanes, halodisilanes and germanes in the gas, r²SCAN+rVV10 with zero-point terms was off by 0.18 eV on average (8%), and missed our mark on the changes between like reactions (0.28 eV off, or about 100% of their mean size). On those molecules ωB97M-V (7%) and CCSD(T) (5%) met our marks. The highest step of one atom's removal didn't predict the measured activation energies of eight whole etches of Si and SiO₂, and missed our mark. Three of those, all by halogens or their atoms, had a stage for which no path to a stable product was found, and the other five were off by 0.8 eV on average (about 80%). These checks, and any counts of repeated searches, are from calculations in our DFT code, another code. The quickest 26 of 28 steps that were searched afresh in both codes had the same sort of outcome, though in one a search found only a part of the path. Their r²SCAN+rVV10 barriers and other energies differed by a mean 0.018 eV (under 2%), and by at most 0.05 eV but for two reaction energies (0.13 and 0.28 eV), whose searches probably found different products. The other 2 weren't compared.", "In a random 44 steps with a whole barrier, a harder search from another seed moved that by a mean 0.04 eV (3%), and lowered no highest saddle by over 0.05 eV, but in two it found only a barrier 0.3 or 0.5 eV (5 or 48%) higher. Of eight with a partial or stray path, it lowered one by 1.05 eV (75% of those barriers' mean). Of 11 with no barrier, it gave a saddle in one. ", "Energies are electronic ones, extrapolated to no smearing, with no zero-point, thermal or entropy terms and no spin–orbit coupling. They hold for this slab and coverage, and the slab's size wasn't varied for this case."], "doubts": ["Some of these results are doubtful; see the notes after them."], "reacting_bonds": {"mechanism_searched": "The reacting Si atom gains F, and the Ge atom from which it parts gains H. The proton goes by way of H₂O, which takes it and gives up one of its own.", "site_and_mechanism": "by a relay", "bonds_to_form": ["Si72–F76", "O78–H77", "Ge46–H79"], "bonds_to_break": ["F76–H77", "O78–H79", "Si72–Ge46"]}, "outcome": "One saddle was found on the path.", "values": [{"quantity": "barrier, for a later part of the step", "definition": "The energy of the saddle less that of the adsorbed complex. The path itself starts 0.58 eV above the latter, and no barrier between those two was calculated.", "eV": {"r²SCAN+rVV10": 1.65, "HSE06-D3(BJ)": 1.94, "rev-vdW-DF2": 1.58, "RPBE": 1.67, "ωB97M-V on a cluster": 1.93}, "agreement": "The slab's 3 methods with dispersion span 0.36 eV, or 22% of r²SCAN+rVV10's value.", "zero_point_term_to_add_eV": {"r²SCAN+rVV10": -0.01}}, {"quantity": "saddle's energy from the gas, for a later part of the step", "definition": "The energy of the saddle less that of the reactants apart. It's negative where the saddle lies below the gas's level.", "eV": {"r²SCAN+rVV10": 0.81, "HSE06-D3(BJ)": 1.17, "rev-vdW-DF2": 0.81, "RPBE": 1.41, "ωB97M-V on a cluster": 1.21}, "agreement": "The slab's 3 methods with dispersion agree on the sign, and span 0.36 eV, or 44% of r²SCAN+rVV10's value. RPBE, without dispersion, has the same sign as r²SCAN+rVV10.", "zero_point_term_to_add_eV": {"r²SCAN+rVV10": 0.14}}, {"quantity": "reverse barrier, for a part of the step", "definition": "The energy of the saddle less that of the path's end.", "eV": {"r²SCAN+rVV10": 2.0, "HSE06-D3(BJ)": 2.02, "rev-vdW-DF2": 1.78, "RPBE": 2.43, "ωB97M-V on a cluster": 2.3}, "agreement": "The slab's 3 methods with dispersion span 0.24 eV, or 12% of r²SCAN+rVV10's value.", "zero_point_term_to_add_eV": {"r²SCAN+rVV10": 0.09}}, {"quantity": "adsorption energy", "definition": "The energy of the adsorbed complex less that of the reactants apart. It's negative where the gas binds, before it reacts. Only places near the reacting sites were searched.", "eV": {"r²SCAN+rVV10": -0.84, "HSE06-D3(BJ)": -0.77, "rev-vdW-DF2": -0.77, "RPBE": -0.26, "ωB97M-V on a cluster": -0.72}, "agreement": "The slab's 3 methods with dispersion agree on the sign, and span 0.07 eV, or 8% of r²SCAN+rVV10's value. RPBE, without dispersion, has the same sign as r²SCAN+rVV10.", "zero_point_term_to_add_eV": {"r²SCAN+rVV10": 0.14}}, {"quantity": "reaction energy", "definition": "The energy of the products apart less that of the reactants apart. It's negative where the step releases energy. The surface after was relaxed from this path's end, and may not be in its lowest form.", "eV": {"r²SCAN+rVV10": -0.74, "HSE06-D3(BJ)": -0.25, "rev-vdW-DF2": -0.51, "RPBE": -1.25, "ωB97M-V on a cluster": -0.54}, "agreement": "The slab's 3 methods with dispersion agree on the sign, and span 0.49 eV, or 66% of r²SCAN+rVV10's value. RPBE, without dispersion, has the same sign as r²SCAN+rVV10.", "zero_point_term_to_add_eV": {"r²SCAN+rVV10": 0.01}}, {"quantity": "reaction energy before anything leaves", "definition": "The energy of the path's end less that of the reactants apart.", "eV": {"r²SCAN+rVV10": -1.19, "HSE06-D3(BJ)": -0.85, "rev-vdW-DF2": -0.97, "RPBE": -1.02, "ωB97M-V on a cluster": -1.09}, "agreement": "The slab's 3 methods with dispersion agree on the sign, and span 0.34 eV, or 29% of r²SCAN+rVV10's value. RPBE, without dispersion, has the same sign as r²SCAN+rVV10.", "zero_point_term_to_add_eV": {"r²SCAN+rVV10": 0.05}}, {"quantity": "desorption energy of what leaves", "definition": "The energy of the products apart less that of the path's end. It includes the surface's relaxation afterwards, and no barrier to it was searched for.", "eV": {"r²SCAN+rVV10": 0.45, "HSE06-D3(BJ)": 0.6, "rev-vdW-DF2": 0.46, "RPBE": -0.23, "ωB97M-V on a cluster": 0.55}, "agreement": "The slab's 3 methods with dispersion agree on the sign, and span 0.15 eV, or 33% of r²SCAN+rVV10's value. RPBE, without dispersion, has the opposite sign to r²SCAN+rVV10.", "zero_point_term_to_add_eV": {"r²SCAN+rVV10": -0.04}}], "notes": ["A separate search over sites and conformers found no product of this equation alone that lies more than 0.05 eV below this path's.", "No rate is given, since the barrier or the vibrations that were calculated don't support one."], "states": {"about": "All of these are r²SCAN+rVV10's, unless a key names another method. An atom's number is its place in the cell, and a bonded neighbour is any atom within about 1.3 times the sum of the covalent radii, which at a saddle can be a mere contact. Energies count from the surface before the step, with any arriving gas far away. An imaginary wavenumber is from DFT's curvature along a direction that the optimiser's model gave, so its size is roughly a lower limit. Stiff vibrations are the harmonic ones above 1300 cm⁻¹, of the atoms around the reacting bonds alone. A slab's gap and edges are those of the whole thin slab at its k-points, surface states and underside included, so they aren't the material's own. Those points omit Γ, so they can overstate even the slab's gap, and serve only to compare states. Where a molecule has no bound empty level, its LUMO is a state of its box. The dipole is the whole cell's, and is positive where its positive end is on top. Bader's charges are left out where their basins were doubtful, and on a slab with covalent bonds between like atoms, where their signs can mislead. Hirshfeld's are on another scale, and are usually several times smaller. ", "in_order": [{"state": "the surface before the step", "is": "a minimum", "lengths_Å": {"Si72–Ge46": 2.39}, "bonded_neighbours_Å": {"Ge46": "Si72 2.39, Ge39 2.45, Ge40 2.45, Ge37 2.45", "Si72": "Br75 2.22, Br73 2.22, Br74 2.22, Ge46 2.39"}, "hirshfeld_charges_e": {"Ge46": -0.01, "Si72": 0.21}, "gap_eV": {"r²SCAN+rVV10": 1.49, "HSE06-D3(BJ)": 1.82}, "band_edges_from_the_vacuum_eV": {"r²SCAN+rVV10": {"highest_filled": -4.96, "lowest_empty": -3.47}, "HSE06-D3(BJ)": {"highest_filled": -5.16, "lowest_empty": -3.34}}, "dipole_e_Å": -0.18}, {"state": "the first arriving gas", "is": "a molecule of HF", "lengths_Å": {"F76–H77": 0.92}, "stiff_vibrations_per_cm": [4055], "bonded_neighbours_Å": {"F76": "H77 0.92", "H77": "F76 0.92"}, "hirshfeld_charges_e": {"F76": -0.22, "H77": 0.22}, "homo_lumo_gap_eV": {"r²SCAN+rVV10": 9.72, "HSE06-D3(BJ)": 10.73}}, {"state": "the second arriving gas", "is": "a molecule of H₂O", "lengths_Å": {"O78–H79": 0.96}, "stiff_vibrations_per_cm": [1629, 3778, 3882], "bonded_neighbours_Å": {"O78": "H79 0.96, H80 0.96", "H79": "O78 0.96"}, "hirshfeld_charges_e": {"O78": -0.31, "H79": 0.15}, "homo_lumo_gap_eV": {"r²SCAN+rVV10": 7.19, "HSE06-D3(BJ)": 7.95}}, {"state": "the adsorbed complex", "is": "a minimum off the path, the lowest that was found with the gas whole, which may lie at another site", "energy_eV": -0.84, "lengths_Å": {"O78–H77": 1.6, "F76–H77": 0.96, "O78–H79": 0.97, "H79–Br75": 2.67, "H80–H65": 2.01}, "stiff_vibrations_per_cm": [1626, 3259, 3691, 3768], "bonded_neighbours_Å": {"H65": "Ge48 1.56", "Br75": "Si72 2.24", "F76": "H77 0.96", "H77": "F76 0.96", "O78": "H80 0.97, H79 0.97", "H79": "O78 0.97", "H80": "O78 0.97"}, "hirshfeld_charges_e": {"H65": -0.07, "Br75": -0.03, "F76": -0.23, "H77": 0.12, "O78": -0.22, "H79": 0.13, "H80": 0.14}, "gap_eV": {"r²SCAN+rVV10": 1.49, "HSE06-D3(BJ)": 1.82}, "dipole_e_Å": -0.25}, {"state": "the path's start", "is": "a minimum", "energy_eV": -0.25, "lengths_Å": {"Si72–F76": 1.68, "O78–H77": 1.0, "Ge46–H79": 4.62, "F76–H77": 2.22, "O78–H79": 1.0, "Si72–Ge46": 2.43}}, {"state": "the saddle", "is": "a saddle", "energy_eV": 0.81, "lengths_Å": {"Si72–F76": 1.62, "O78–H77": 1.02, "Ge46–H79": 2.23, "F76–H77": 2.65, "O78–H79": 1.04, "Si72–Ge46": 3.17}, "angles_deg": {"H77–F76–Si72": 119, "Ge46–Si72–F76": 71, "F76–H77–O78": 84, "H79–O78–H77": 105, "O78–H79–Ge46": 165, "Si72–Ge46–H79": 61}, "stiff_vibrations_per_cm": [1581, 1608, 2350, 2729, 3112], "bonded_neighbours_Å": {"Ge46": "Ge39 2.47, Ge40 2.48, Ge37 2.50", "Si72": "F76 1.62, Br73 2.22, Br74 2.25, Br75 2.29", "F76": "Si72 1.62", "H77": "O78 1.02", "O78": "H80 1.00, H77 1.02, H79 1.04", "H79": "O78 1.04"}, "hirshfeld_charges_e": {"Ge46": -0.08, "Si72": 0.33, "F76": -0.18, "H77": 0.14, "O78": -0.08, "H79": 0.11}, "gap_eV": {"r²SCAN+rVV10": 1.18, "HSE06-D3(BJ)": 1.54}, "dipole_e_Å": 0.13}, {"state": "the path's end", "is": "a minimum", "energy_eV": -1.19, "lengths_Å": {"Si72–F76": 1.58, "O78–H77": 0.97, "Ge46–H79": 1.53, "F76–H77": 3.67, "O78–H79": 2.72, "Si72–Ge46": 4.82}, "stiff_vibrations_per_cm": [1622, 2095, 3708, 3813], "bonded_neighbours_Å": {"Ge46": "H79 1.53, Ge40 2.43, Ge37 2.44, Ge39 2.44", "Si72": "F76 1.58, Br74 2.18, Br73 2.18, Br75 2.19", "F76": "Si72 1.58", "H77": "O78 0.97", "O78": "H80 0.96, H77 0.97", "H79": "Ge46 1.53"}, "hirshfeld_charges_e": {"Ge46": 0.05, "Si72": 0.37, "F76": -0.16, "H77": 0.12, "O78": -0.3, "H79": -0.06}, "gap_eV": {"r²SCAN+rVV10": 1.48, "HSE06-D3(BJ)": 1.82}, "dipole_e_Å": 0.13}, {"state": "the surface after the step", "is": "a minimum", "lengths_Å": {"Ge46–H79": 1.54}, "stiff_vibrations_per_cm": [2041], "bonded_neighbours_Å": {"Ge46": "H79 1.54, Ge39 2.44, Ge40 2.44, Ge37 2.44", "H79": "Ge46 1.54"}, "hirshfeld_charges_e": {"Ge46": 0.05, "H79": -0.06}, "gap_eV": {"r²SCAN+rVV10": 1.49, "HSE06-D3(BJ)": 1.82}, "band_edges_from_the_vacuum_eV": {"r²SCAN+rVV10": {"highest_filled": -4.69, "lowest_empty": -3.2}, "HSE06-D3(BJ)": {"highest_filled": -4.86, "lowest_empty": -3.04}}, "dipole_e_Å": 0.0}, {"state": "the first leaving gas", "is": "a molecule of H₂O", "lengths_Å": {"O78–H77": 0.96}, "stiff_vibrations_per_cm": [1632, 3782, 3885], "bonded_neighbours_Å": {"H77": "O78 0.96", "O78": "H80 0.96, H77 0.96"}, "hirshfeld_charges_e": {"H77": 0.15, "O78": -0.31}, "homo_lumo_gap_eV": {"r²SCAN+rVV10": 7.19, "HSE06-D3(BJ)": 7.95}}, {"state": "the second leaving gas", "is": "a molecule of SiBr₃F", "lengths_Å": {"Si72–F76": 1.58}, "bonded_neighbours_Å": {"Si72": "F76 1.58, Br73 2.18, Br74 2.18, Br75 2.18", "F76": "Si72 1.58"}, "hirshfeld_charges_e": {"Si72": 0.36, "F76": -0.18}, "homo_lumo_gap_eV": {"r²SCAN+rVV10": 5.86, "HSE06-D3(BJ)": 6.56}}]}, "structures": {"about": "Positions in Å of the reacting groups and the atoms that hold them, with the vacuum along +z. The minima and saddles are r²SCAN+rVV10's. The slab is periodic in its plane, so two bonded atoms may be printed a cell apart.", "the path's start": "Ge37 2.04 8.08 14.12; Ge39 4.01 4.65 14.08; Ge40 5.99 8.09 14.16; Ge46 4.00 6.92 15.00; Si72 3.92 6.70 17.42; Br73 5.76 5.94 18.43; Br74 4.44 9.02 17.68; Br75 2.12 7.10 18.97; F76 3.23 5.19 17.24; H77 1.20 4.30 17.21; O78 0.56 4.88 17.72; H79 0.12 5.47 17.05; H80 1.15 5.56 18.27", "the saddle": "Ge37 2.08 8.04 14.12; Ge39 4.05 4.68 14.08; Ge40 5.95 8.06 14.16; Ge46 4.02 6.89 15.20; Si72 5.05 6.28 18.14; Br73 6.97 5.46 18.88; Br74 5.55 8.47 18.04; Br75 3.51 6.31 19.83; F76 4.51 4.90 17.47; H77 1.94 4.66 16.90; O78 1.88 5.61 17.27; H79 2.56 6.16 16.72; H80 2.24 5.63 18.20", "the path's end": "Ge37 2.01 8.08 14.06; Ge39 4.02 4.63 14.08; Ge40 6.01 8.08 14.07; Ge46 4.01 6.94 14.86; Si72 6.38 6.39 19.02; Br73 8.45 5.85 19.44; Br74 6.17 8.51 18.59; Br75 5.07 5.80 20.68; F76 5.90 5.57 17.76; H77 2.30 4.90 17.55; O78 2.36 5.66 18.13; H79 3.99 6.97 16.39; H80 3.00 5.40 18.81"}, "notes_on_the_results": {"doubts": ["The path's start lies 0.58 eV above the adsorbed complex. No path up to it was converged, so a higher saddle may lie there.", "At the path's start F76–H77 parted already. No saddle was located for that, and one may lie higher."]}, "run_times": ["relaxations with the learned potential PET-MAD and D3(BJ) (75 atoms): 55 s on 8 vCPUs (AMD EPYC).", "search for the step's paths with the learned potential PET-MAD and D3(BJ) (80 atoms): 3,152 s on 16 vCPUs (Intel Xeon).", "starts for a second search with the learned potential PET-MAD and D3(BJ) (80 atoms): 336 s on 8 vCPUs (AMD EPYC).", "searches for saddles and their ends with a learned potential, and not DFT (80 atoms): 121 s on one shared H100.", "search for the lowest product with the learned potential PET-MAD and D3(BJ), 2 runs (77 to 80 atoms): 125 to 152 s each on 16 vCPUs (AMD EPYC).", "first guesses at the step's saddles with the learned potential PET-MAD and D3(BJ) (77 atoms): 202 s on 16 vCPUs (AMD EPYC).", "relaxations with a learned potential, and not DFT (72 atoms): 13 s on one shared H100.", "checks of the proposed structures with the learned potential PET-MAD and D3(BJ) (77 atoms): 28 s on 8 vCPUs (AMD EPYC).", "single points of a molecule or a capped cluster in HSE06-D3(BJ), ωB97M-V, r²SCAN+rVV10, in a triple-zeta basis, in PySCF, 4 runs (17 to 22 atoms): 208 to 342 s each on 16 vCPUs (AMD EPYC, Intel Xeon).", "single points of a molecule or a capped cluster in HSE06-D3(BJ), ωB97M-V, r²SCAN+rVV10, in a triple-zeta basis, in PySCF, 5 runs (2 to 14 atoms): 9 to 80 s each on 8 vCPUs (AMD EPYC)."]}